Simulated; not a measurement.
{"formula": "CsPb2Cl5", "space_group": "I4/mcm", "property": "effective masses", "method": {"name": "r²SCAN+rVV10 without spin–orbit coupling or phonons, as the bare bands' conductivity masses, averaged over each edge's carriers at 300 K", "program": "The DFT code and BoltzTraP2 26.3.1"}, "notes": ["A carrier's mass is the harmonic mean over directions.", "The distance to the next band is the least at one k-point, among the states within 0.1 eV of the edge.", "Spin–orbit coupling on its heavy atoms can change the masses markedly.", "Coordinates of k are in the reciprocal axes of the conventional cell.", "The remaining notes are on the crystal's structure and ground state.", "Without spin–orbit coupling, the gap in r²SCAN+rVV10 of a halide of Tl or Pb is typically about 10% too narrow.", "With spin–orbit coupling a gap in r²SCAN+rVV10 is usually too narrow, so it needn't be nearer the real one than the gap without."], "caution": "Some of these results are doubtful; see the notes after them.", "values": {"electron_mass_mₑ": 0.76, "electron_masses_by_direction_mₑ": {"in the ab plane": 0.51, "along c": 17}, "electron_density_of_states_mass_mₑ": 1.3, "effective_density_of_conduction_states_at_300_K_per_cm3": 3.9e+19, "conduction_bottom_at": "zone-boundary point k = (0, 0, 1)", "distance_to_the_next_conduction_band_eV": 0.05, "hole_mass_mₑ": 3.0, "hole_masses_by_direction_mₑ": {"in the ab plane": 2.3, "along c": 7.3}, "hole_density_of_states_mass_mₑ": 9.8, "effective_density_of_valence_states_at_300_K_per_cm3": 7.7e+20, "valence_top_at": "near k = (0.27, 0.24, 1)", "distance_to_the_next_valence_band_eV": 0.0}, "structure": {"cell": {"a": 8.083, "c": 14.506}, "sites": [["Cs", "4a", 0, 0, 0.25], ["Pb", "8h", 0.1651, 0.6651, 0], ["Cl", "4c", 0, 0, 0], ["Cl", "16l", 0.1537, 0.6537, 0.3725]], "relaxed_in": "r²SCAN+rVV10", "starting_structure": "a measured one from the Crystallography Open Database"}, "ground_state": {"method": "r²SCAN+rVV10", "program": "dft", "energy_above_hull_meV_per_atom": 0, "magnetic_order": "none"}, "notes_on_the_results": {"on_the_method": {"known_error": "We have no test on bands as narrow as its holes', whose masses depend strongly on the functional, and whose real carriers often hop as small polarons."}}, "run_times": {"this_property": ["r²SCAN+rVV10 single point with band energies, 6 runs (16 atoms, 3×3×3 k-mesh): from 7 s (bands at 18 k-points) to 24 s (bands at 320 k-points) on 16 vCPUs (AMD EPYC), summing to 1.8 min.", "r²SCAN+rVV10 single point with band energies (16 atoms, 3×3×3 k-mesh, bands at 1 k-point): 11 s on 4 vCPUs (AMD EPYC).", "BoltzTraP2, band interpolation and Boltzmann transport (16 atoms, 8 bands, 480 irreducible k-points): 13 s on 4 vCPUs (AMD EPYC).", "Together these used 30 vCPU-minutes."]}}